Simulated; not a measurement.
{"formula": "ZrO2", "space_group": "Pca2_1", "property": "thermal expansion", "method": {"name": "the quasi-harmonic approximation to first order (Grüneisen's relation), by finite displacements in r²SCAN", "program": "The DFT code for the forces and stresses, with our own scripts for the phonons and their sums", "known_error": "In our test of r²SCAN on 31 insulators without moments, mostly simple and all bonded in three dimensions, the mean coefficient near 300 K was typically 9% from the measured one, and nine in ten were within 20%, while the seven whose axes were compared, all uniaxial, were typically 1 × 10⁻⁶/K off along an axis and 4 at worst, which a crystal that expands more may exceed."}, "notes": ["The phonons are frozen waves at one special wavevector, in a supercell of 24 atoms, with the crystal pulled and pushed by up to 0.8%.", "The modes and the stiffness are kept as at 0 K, so above 300 K a real crystal's coefficient usually rises further than these do.", "The full quasi-harmonic approximation, which lets the crystal soften as it swells, tends to overshoot in insulators. Here it takes each frequency as a straight line in the strain, which raised its value by 1 to 8% in our test on seven cubic crystals.", "In our test, a finer set of wavevectors typically moved the Grüneisen parameter of a group of modes by under 0.1, but by up to 0.4, and its mean frequency by up to 6%.", "Left out are defects, melting and other changes of phase, and any anharmonicity beyond the modes' shift with strain.", "A mean coefficient is over the directions, and at one temperature unless a range is named. The bulk moduli are Reuss's bound. Those at 0 and 300 K are the static lattice's at those temperatures' volumes, so they have only the softening that comes from swelling. The modes are grouped by frequency, and their Grüneisen parameters are weighted by heat capacity. Those, the thermal pressures and any compliances are at the volume of 0 K with zero-point motion, and the mean coefficient is the thermal pressure over three times the modulus there.", "The remaining notes are on the crystal's structure and ground state.", "The gap in r²SCAN is typically 20 to 30% too narrow, by our tests."], "caution": "Some of these results are doubtful; see the notes after them.", "values": {"mean_linear_expansion_at_300_K_1e-6_per_K": 7.6, "expansion_by_axis_at_300_K_1e-6_per_K": {"a": 9.4, "b": 6.3, "c": 7.0}, "thermal_pressure_by_axis_at_300_K_MPa_per_K": {"a": 4.7, "b": 4.5, "c": 4.3}, "compliances_at_0_K_per_TPa": {"S11": 3.5, "S22": 3.2, "S33": 3.04, "S12": -0.98, "S13": -0.57, "S23": -0.8}, "mean_linear_expansion_by_temperature_1e-6_per_K": {"100 K": null, "200 K": 6.1, "300 K": 7.6, "400 K": 8.3, "500 K": 8.7, "700 K": 9.1, "1000 K": 9.3, "1300 K": 9.4}, "mean_linear_expansion_from_300_to_1000_K_1e-6_per_K": 8.8, "fully_quasi_harmonic_expansion_at_300_K_1e-6_per_K": 7.9, "mean_gruneisen_parameter_at_300_K": 1.64, "mean_frequency_by_third_of_the_modes_cm-1": {"lowest": 187, "middle": 353, "highest": 573}, "gruneisen_parameter_by_third_of_the_modes": {"lowest": 1.7, "middle": 2.0, "highest": 1.0}, "part_of_mean_expansion_by_third_of_the_modes_1e-6_per_K": {"lowest": 3.2, "middle": 3.2, "highest": 1.1}, "thermal_pressure_at_300_K_MPa_per_K": 4.5, "zero_point_swelling_percent_of_volume": 0.68, "volume_at_300_K_Å3_per_atom": 11.51, "density_at_300_K_g_per_cm3": 5.92, "static_bulk_modulus_GPa": 206, "bulk_modulus_at_0_K_GPa": 199, "bulk_modulus_at_300_K_GPa": 194, "heat_capacity_at_constant_pressure_at_300_K_J_per_K_mol_atoms": 19.1, "specific_heat_at_300_K_J_per_g_K": 0.466}, "measured": ["Measured on ZrO2 (ZrO2 type, 7-coordinated, P21/c): bulk modulus 210 GPa.", "Measured on ZrO2 (P21/c): bulk modulus 187 GPa (single crystal, average of single-crystal elastic constants from Brillouin scattering).", "Measured on ZrO2 (baddeleyite, P21/c): density 5.89 g/cm³.", "Measured on ZrO2 (α, monoclinic, P21/c): density 5.68 g/cm³ (293 K).", "Measured on ZrO2 (phase not stated): density 5.76 g/cm³.", "Measured on ZrO2 (phase not stated): heat capacity 56.1 J/(mol K) (300 K, tabulated as constant-volume specific heat).", "Measured on ZrO2 (phase not stated): heat capacity 56.191 J/(mol K) (single crystal, 298.15 K, calorimetry).", "Measured on ZrO2 (phase not stated): linear thermal expansion coefficient 10.5 10⁻⁶/K (ceramic, hot isostatically pressed engineering zirconia).", "Measured on ZrO2 (phase not stated): linear thermal expansion coefficient 8 10⁻⁶/K.", "Measured on ZrO2 (tetragonal, P42/nmc): linear thermal expansion coefficient 11.4 10⁻⁶/K (along c, yttria-stabilised).", "Measured on ZrO2 (phase not stated): linear thermal expansion coefficient 10 10⁻⁶/K (293 to 1273 K).", "Measured on ZrO2 (monoclinic, P21/c): linear thermal expansion coefficient 7.56 10⁻⁶/K.", "Measured on ZrO2 (monoclinic, P21/c): linear thermal expansion coefficient 7.72 10⁻⁶/K (298 to 1323 K).", "Measured: volume 11.28 Å³/atom (diffraction)."], "structure": {"cell": {"a": 5.287, "b": 5.073, "c": 5.098}, "sites": [["Zr", "4a", 0.0306, 0.2335, 0], ["O", "4a", 0.1341, 0.4322, 0.3584], ["O", "4a", 0.2294, 0.9636, 0.7512]], "relaxed_in": "r²SCAN", "starting_structure": "a calculated one from the Materials Project"}, "ground_state": {"method": "r²SCAN", "program": "dft", "energy_above_hull_meV_per_atom": 17, "magnetic_order": "none"}, "notes_on_the_results": {"notes": ["The wavevectors were chosen by the learned potentials PET-OMAD and PET-MAD, which give 5.0 and 7.4 × 10⁻⁶/K for the mean coefficient, on structures that the potentials relaxed and DFT didn't. In our tests such a set typically missed a denser one's mean coefficient by 1%, and one time in ten by 4%, and an axis by three times as much.", "At 100 K these wavevectors give a mean coefficient of 3.0 × 10⁻⁶/K, which may be far off and isn't counted as a result, since they stand poorly for the lowest modes.", "No mode at these wavevectors has a negative Grüneisen parameter.", "In DFT the crystal passes our test of stability at the wavevectors that give these numbers, near the volume that zero-point motion gives it. It is stable throughout the zone in the learned potentials PET-OMAD, PET-MAD and PET-OMat, on structures that the potentials relaxed and DFT didn't.", "A separate calculation of its harmonic spectrum, by frozen waves, found no imaginary mode at its own wavevectors.", "The remaining notes are on the crystal's structure and ground state.", "The crystal lies 17 meV per atom above another structure of this formula, a measured one (COD 2300296) in space group P2_1/c."]}, "run_times": {"this_property": ["The learned potential PET-OMAD, relaxation, and quasi-harmonic phonons in supercells (12-atom unit cell): 98 s on 4 vCPUs (Intel Xeon).", "The learned potential PET-MAD, relaxation, and quasi-harmonic phonons in supercells (12-atom unit cell): 1.9 min on 4 vCPUs (Intel Xeon).", "The learned potential PET-OMat, relaxation, and quasi-harmonic phonons in supercells (12-atom unit cell): 2.1 min on 4 vCPUs (AMD EPYC).", "r²SCAN single point, 86 runs: from 8 s (12 atoms, 144 k-points) to 55 s (24 atoms, 40 k-points) on 4 vCPUs (AMD EPYC), summing to 25 min.", "Together these used 2.1 vCPU-hours."]}}